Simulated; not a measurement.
{"formula": "BaRuOF4", "space_group": "Pbcm", "property": "lattice thermal conductivity", "of": {"temperature_K": 600}, "method": {"name": "the phonons' Boltzmann equation with three-phonon, four-phonon and isotope scattering but none by spins, and wave-like tunnelling between branches, on forces from r²SCAN", "program": "The DFT code, phono3py 4.13 and FourPhonon 1.3, with our own scripts for the force constants", "known_error": "Our test against measurement left out runs that failed such a check."}, "notes": ["The crystal is taken as perfectly ordered, and any mixing of its elements on one kind of site, as in a solid solution, would usually lower the conductivity, and greatly if their masses differ widely.", "An element's sites are numbered in the order in which the structure lists them.", "Wavevectors q are in the reciprocal axes of the conventional cell.", "The remaining notes are on the crystal's structure and ground state.", "r²SCAN can choose the wrong magnetic order, or give one to a crystal that really has none."], "caution": "Some of these results are doubtful; see the notes after them.", "values": {"conductivity_W_per_m_K": null}, "structure": {"cell": {"a": 5.092, "b": 13.908, "c": 5.58}, "sites": [["Ba", "4d", 0.2372, 0.0922, 0.25], ["Ru", "4d", 0.1803, 0.8244, 0.25], ["O", "4c", 0.9584, 0.25, 0], ["F", "4d", 0.1254, 0.413, 0.25], ["F", "4d", 0.4909, 0.2559, 0.25], ["F", "8e", 0.3161, 0.5804, 0.5079]], "relaxed_in": "r²SCAN", "starting_structure": "a guess, made by putting other elements into another crystal's structure, and relaxing or resizing it with learned potentials"}, "ground_state": {"method": "r²SCAN", "program": "dft", "energy_above_hull_meV_per_atom": 7, "magnetic_order": "antiferromagnetic"}, "notes_on_the_results": {"notes": ["The conductivity isn't settled, since the fitted force constants miss the cubic forces by 36.6%, where the limit is 25%. That is a failure of the fit, which in a magnet or a metal can come of the electrons changing their state as the atoms move.", "The solution itself came to 1.31 W/(m K), as a mean over directions. That and the figures below may be far off, and count as no values. The force constants were fitted to the forces in 24 randomly displaced supercells, with Born charges found by perturbation theory with PBEsol+U, on the crystal as relaxed in that, with a U of 3.5 eV on Ru.", "By direction, the solution came to 0.84 W/(m K) along a, 1.27 along b and 1.82 along c.", "The forces are those of the antiferromagnetic state that was calculated, at 0 K. Its spins then have less symmetry than the crystal, so the fit averages the force constants over their domains, and misses the harmonic forces by 2.1%. Heat that the spins carry is left out, and so is their scattering of phonons. That scattering would lower the lattice's part, above all where the spins are disordered. In our test at 300 K, MnF₂, MnO and MnTe, and NiO and Fe₂O₃ with a U, came out at 0.7 to 1.4 times their measured conductivities, but Cr₂O₃ at 3.4 times.", "The heat capacity is 2.79 MJ/(m³ K). In displacements as large as classical thermal motion's, the cubic forces are 27% of the harmonic ones. The strongest bonds set that figure, which says little of a loosely held atom. Over all the modes, most of which carry little heat, the phonons' widths are on average 6.1% of their frequencies. Four-phonon collisions make 15% of the scattering of those that carry the heat.", "Half of the heat is carried by phonons below 54 cm⁻¹, and nine tenths below 336, in a spectrum that reaches 724 and whose widest gap runs from 607 to 660. Half is carried by free paths of over 5.5 nm, in modes that hold 1.2% of the heat capacity. Half is carried by phonons that are faster than 2.0 km/s, and half by those that live longer than 2.5 ps. These medians follow whichever modes still carry the heat, so more scattering can raise them. Those figures are of the mean over directions. In the worst one, half of the heat is carried by modes that hold 0.34% of the heat capacity, and the carriers' velocities have a median component that way of 1.4 km/s, and their lifetimes a median of 3.5 ps. In the best, those are 1.8%, 1.6 km/s and 1.5 ps.", "By frequency, in steps of 50 cm⁻¹ from zero, the shares of the heat are 47, 27, 5, 4, 3, 2, 2, 1, 1 and 2%, with 5% above 500. By branch, counted from the lowest at each wavevector, the first 6 carry 15, 17, 9, 9, 14 and 2%, and the other 78 together 35%.", "These are the 8 modes with the largest shares of the heat on this mesh of 189 wavevectors, each with its number of equivalent wavevectors, its frequency, speed and lifetime, and their joint share: branch 3 at q = (1/9, 0, 0), ×2, 24 cm⁻¹, 3.2 km/s, 18 ps, 3.7%; branch 5 at q = (0, 1/3, 0), ×2, 40 cm⁻¹, 4.5 km/s, 7.3 ps, 3.7%; branch 5 at q = (0, 1/3, 1/7), ×4, 55 cm⁻¹, 4.2 km/s, 4.6 ps, 3.3%; branch 2 at q = (0, 1/3, 0), ×2, 20 cm⁻¹, 2.4 km/s, 19 ps, 2.8%; branch 5 at q = (1/9, 1/3, 0), ×4, 45 cm⁻¹, 3.9 km/s, 4.5 ps, 2.6%; branch 5 at q = (1/9, 1/3, 1/7), ×8, 59 cm⁻¹, 3.6 km/s, 2.8 ps, 2.5%; branch 4 at q = (1/9, 0, 1/7), ×4, 49 cm⁻¹, 4.0 km/s, 3.1 ps, 2.0%; branch 1 at q = (0, 0, 1/7), ×2, 18 cm⁻¹, 2.2 km/s, 15 ps, 2.0%. The modes nearest Γ also stand for the longer waves that the mesh misses, so their shares, and those of the lowest frequencies, depend on the mesh.", "It would be 13% higher without four-phonon scattering, the same with one isotope of each element, and 1% lower by relaxation times, which treat every collision as resisting the flow. Tunnelling between modes gives 32% of it, or 0.41 W/(m K), which is left out of the shares of the heat above. Our own correction for the longest sound waves, which phono3py's mesh samples poorly, gives 10% of the conductivity. In grains of 100 nm, whose walls scatter every phonon, it is 1.21 W/(m K), or 92% as much. That includes 0.41 W/(m K) of tunnelling, which was calculated again with the walls' scattering added to the modes' widths. Of the heat in those grains, tunnelling aside, half is carried below 56 cm⁻¹ and nine tenths below 379, and the lowest three branches carry 38%. With tunnelling, the conductivity within such a grain is 0.75 W/(m K) along a, 1.15 along b and 1.73 along c. Tunnelling isn't calculated again for the mean values without four-phonon scattering and with one isotope of each element, but is held at 0.41 W/(m K).", "By the fitted force constants, the lowest optical mode at Γ is 34 cm⁻¹, moving the atoms mostly along a, with 36% of its kinetic energy on Ba, 35% on Ru and 23% on F; and the lowest mode of the waves that double the cell, at q = (0, 1/2, 0), is 22 cm⁻¹, moving the atoms mostly along a, with 40% of its kinetic energy on Ba, 32% on Ru and 23% on F (10% on F3). Under 40 cm⁻¹ the fit can be off by tens of cm⁻¹, and can hide a weak instability. A mode can be low because its atoms are heavy, so these shares needn't show which atom is held most loosely.", "At 600 K its phonons are strongly damped. Heat then also shifts their frequencies, which is left out, and can change the value by a third or more.", "A separate calculation of its harmonic spectrum, by frozen waves, found no imaginary mode at its own wavevectors.", "The remaining notes are on the crystal's structure and ground state.", "In its magnetic order, a distortion strains the crystal by up to 0.5% and shifts atoms by up to 0.02 Å, which is averaged out in the structure that is given.", "Without a U, the gap in r²SCAN of a compound with moments on an open d shell can be several times too narrow.", "The ground state leaves out spin–orbit coupling, which is strong on Ru, and can change or remove the moments, and with them the order and any gap."]}, "run_times": {"this_property": ["Drawing of randomly displaced supercells: 4 s on 4 vCPUs (AMD EPYC).", "r²SCAN single point, 30 runs (spin-polarised): from 2.4 min (224 atoms, 2 k-points) to 26 min (280 atoms, 2×2×2 k-mesh) on 16 vCPUs (AMD EPYC), summing to 3.6 h.", "PBEsol+U single point, 3 runs (56 atoms, spin-polarised): from 20 s (12 k-points) to 51 s (60 k-points) on 16 vCPUs (AMD EPYC), summing to 92 s.", "PBEsol+U search for the lowest filling of the orbitals (56 atoms, 4 k-points, spin-polarised, light settings): 5.5 min on 16 vCPUs (AMD EPYC).", "PBEsol+U relaxation (56 atoms, 12 k-points, spin-polarised, 9 steps): 53 s on 16 vCPUs (AMD EPYC).", "PBEsol+U single point with band energies, 2 runs (56 atoms, 60 k-points, spin-polarised): 48 s (bands at 5 k-points) and 78 s (bands at 41 k-points) on 16 vCPUs (AMD EPYC).", "PBEsol+U DFPT permittivity and Born charges with their ground state (56 atoms, 36 k-points, 96-point k-mesh for the field's response in a reduced basis, spin-polarised): 40 min on 32 vCPUs (Intel Xeon).", "phono3py and FourPhonon, phonon Boltzmann transport with three-phonon scattering and randomly sampled four-phonon processes, after a fit of force constants to given forces (28 atoms, 189 three-phonon q-points): 5.8 min on 16 vCPUs (Intel Xeon).", "Together these used 83 vCPU-hours."]}}